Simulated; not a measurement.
{"formula": "CsH3F4", "space_group": "R-3c", "property": "relaxed structure and formation energy", "method": {"name": "r²SCAN", "program": "dft", "known_error": "On oxides and halides in our tests, it missed measured formation enthalpies by 0.07 eV per atom and volumes by 1% on average. Its competing phases and elements may have used any of our builds. Put on one zero, their energies agreed within 0.13 meV per atom in nine of ten, but about one magnetic run in fifty ended in another state."}, "notes": ["A learned potential took the relaxation's first steps, and DFT finished it. No distortion of lower symmetry was looked for, except any that an order of spins or orbitals brings, so the crystal may be unstable against one.", "The hull is built from a list of measured and predicted phases of these elements, in the same method. Most of those were relaxed by a learned potential and then loosely by DFT, which in a few left the potential's cell as it was.", "The formation energy leaves out zero-point energy, which matters with so much hydrogen.", "A label such as F1 counts that element's sites, in the structure's order.", "The formation energy is relative to bcc Cs, H₂ molecules and F₂ molecules.", "Our list of phases has no other structure of this formula, so none was compared.", "The gap of a halide in r²SCAN is typically 25 to 35% too narrow, by our tests."], "values": {"formation_energy_eV_per_atom": -2.081, "energy_above_hull_meV_per_atom": 0, "cohesive_energy_eV_per_atom": 3.48, "band_gap_eV": 8.17, "gap_is_direct": true, "least_direct_gap_eV": 8.17, "density_g_per_cm3": 2.92, "volume_Å3_per_atom": 15.07, "magnetic_order": "none", "dimensions_of_bonding": 3, "is_polar": false, "nearest_neighbours_Å": {"H–F": 0.98, "Cs–F": 3.05}, "neighbours": {"Cs": "8 F (6 at 3.05 and 2 at 3.19 Å) [CsF₈ cube]", "H": "1 F at 0.98 Å, facing 1 F at 1.43 Å (F–H···F 180°)", "F1": "3 H at 1.43 Å (bonded to other atoms) and 2 Cs at 3.19 Å (Cs–F–Cs 180°)", "F2": "1 H at 0.98 Å and 2 Cs at 3.05 Å (Cs–F–Cs 115°)"}, "lowest_mixture_of_other_formulas": [{"formula": "CsH4F5", "space_group": "I4_1/a", "share_of_atoms": 0.625, "formation_energy_eV_per_atom": -1.996, "structure_is_by_analogy": true}, {"formula": "CsH2F3", "space_group": "P2_12_12_1", "share_of_atoms": 0.375, "formation_energy_eV_per_atom": -2.204, "structure_is_from": "the Materials Project"}], "energy_above_that_mixture_meV_per_atom": -7}, "structure": {"cell": {"a": 8.098, "c": 12.741}, "sites": [["Cs", "6b", 0, 0, 0], ["H", "18e", 0.176, 0, 0.25], ["F", "6a", 0, 0, 0.25], ["F", "18e", 0.2967, 0, 0.25]], "relaxed_in": "r²SCAN", "before_relaxation": {"source": "a guess, made by putting other elements into another crystal's structure, and relaxing or resizing it with learned potentials", "space_group": "R-3c", "cell": {"a": 8.013, "c": 13.132}, "sites": [["Cs", "6b", 0, 0, 0], ["H", "18e", 0.177, 0, 0.25], ["F", "6a", 0, 0, 0.25], ["F", "18e", 0.299, 0, 0.25]]}}, "notes_on_the_results": {"notes": ["The relaxed crystal is itself among the listed phases, one built by analogy with a form of KH₃F₄.", "No moments survive from a start with parallel spins.", "The band gap is direct, at Γ."]}, "run_times": {"relaxation_and_ground_state": ["The learned potential PET-MAD, first guess at the structure, which DFT may not use (16 atoms): 9 s on 4 vCPUs (Intel Xeon).", "r²SCAN single point, 2 runs (16 atoms): 10 s (50 k-points, spin-polarised) and 11 s (175 k-points) on 4 vCPUs (Intel Xeon).", "r²SCAN relaxation (16 atoms, 50 k-points, 5 steps): 10 s on 4 vCPUs (Intel Xeon).", "r²SCAN single point with band energies, 2 runs (16 atoms, 50 k-points): 11 s (bands at 43 k-points) and 12 s (bands at 25 k-points) on 4 vCPUs (Intel Xeon).", "Together these used 4.2 vCPU-minutes."]}}